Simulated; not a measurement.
{"formula": "Th2Ta2O9", "space_group": "C222_1", "property": "electric field gradients and quadrupole couplings", "method": {"name": "r²SCAN", "program": "dft", "known_error": "In our tests on 74 crystals, 83 quadrupole couplings of various elements lay typically 10% from the measured ones, and within 25% four times in five, though small ones can be far off."}, "notes": ["The gradients are for atoms at rest. Vzz is the tensor's principal value of largest size. A coupling is the size of eQVzz/h, for the isotope's tabulated quadrupole moment Q (Stone, IAEA, INDC(NDS)-0833, 2021). A site's number counts its element's sites in the structure's order.", "Spin–orbit coupling is left out, which can move the gradients at and beside Th and Ta. In our tests it moved some heavy elements' by next to nothing, and Bi's in Bi₂Se₃ by over half.", "We haven't compared a gradient at Th1, Th2 and Th3 with measurement, so the known error doesn't cover it.", "The remaining notes are on the crystal's structure and ground state.", "In a wide-gap oxide of Ti, V, Nb, Ta, Mo or W, the gap in r²SCAN is typically 0 to 15% below the measured edge of absorption, by our tests.", "With spin–orbit coupling a gap in r²SCAN is usually too narrow, so it needn't be nearer the real one than the gap without."], "caution": "Some of these results are doubtful; see the notes after them.", "structure": {"cell": {"a": 11.643, "b": 15.533, "c": 7.42}, "sites": [["Th", "4b", 0, 0.2058, 0.25], ["Th", "4b", 0, 0.759, 0.25], ["Th", "8c", 0.2378, 0.372, 0.4858], ["Ta", "4a", 0.9919, 0, 0], ["Ta", "4b", 0, 0.5061, 0.25], ["Ta", "8c", 0.2274, 0.3734, -0.0022], ["O", "4a", 0.1749, 0, 0], ["O", "4a", 0.4312, 0, 0], ["O", "4a", 0.8182, 0, 0], ["O", "4b", 0, 0.0291, 0.25], ["O", "8c", 0.0232, 0.124, 0.9657], ["O", "8c", 0.0807, 0.2906, 0.4768], ["O", "8c", 0.1075, 0.3991, 0.7989], ["O", "8c", 0.1208, 0.425, 0.1773], ["O", "8c", 0.1544, 0.2624, 0.0002], ["O", "8c", 0.1827, 0.148, 0.2833], ["O", "8c", 0.1832, 0.1615, 0.7004]], "relaxed_in": "r²SCAN", "starting_structure": "a measured one from the Crystallography Open Database"}, "values": {"sites": {"Th1": {"Vzz_1e21_V_per_m2": -61.4, "asymmetry": 0.35, "isotope": "229Th", "quadrupole_coupling_size_MHz": 4614, "highest_NQR_line_MHz": 1352}, "Th2": {"Vzz_1e21_V_per_m2": -49.7, "asymmetry": 0.15, "isotope": "229Th", "quadrupole_coupling_size_MHz": 3739, "highest_NQR_line_MHz": 1117}, "Th3": {"Vzz_1e21_V_per_m2": -49.7, "asymmetry": 0.19, "isotope": "229Th", "quadrupole_coupling_size_MHz": 3737, "highest_NQR_line_MHz": 1113}, "Ta1": {"Vzz_1e21_V_per_m2": -39.3, "asymmetry": 0.63, "isotope": "181Ta", "quadrupole_coupling_size_MHz": 3009, "highest_NQR_line_MHz": 618}, "Ta2": {"Vzz_1e21_V_per_m2": 21.2, "asymmetry": 0.58, "isotope": "181Ta", "quadrupole_coupling_size_MHz": 1628, "highest_NQR_line_MHz": 337}, "Ta3": {"Vzz_1e21_V_per_m2": -33.2, "asymmetry": 0.44, "isotope": "181Ta", "quadrupole_coupling_size_MHz": 2547, "highest_NQR_line_MHz": 535}, "O1": {"Vzz_1e21_V_per_m2": 2.34, "asymmetry": 0.95, "Vzz_axis": "along a (towards a neighbouring Ta)", "isotope": "17O", "quadrupole_coupling_size_MHz": 1.45, "highest_NQR_line_MHz": 0.386}, "O2": {"Vzz_1e21_V_per_m2": 1.32, "asymmetry": 0.81, "Vzz_axis": "at 26° to its shortest bond (to Ta)", "isotope": "17O", "quadrupole_coupling_size_MHz": 0.817, "highest_NQR_line_MHz": 0.223}, "O3": {"Vzz_1e21_V_per_m2": -4.94, "asymmetry": 0.17, "Vzz_axis": "at 90° to its shortest bond (to Ta)", "isotope": "17O", "quadrupole_coupling_size_MHz": 3.06, "highest_NQR_line_MHz": 0.912}, "O4": {"Vzz_1e21_V_per_m2": 1.26, "asymmetry": 0.63, "Vzz_axis": "along b", "isotope": "17O", "quadrupole_coupling_size_MHz": 0.782, "highest_NQR_line_MHz": 0.22}, "O5": {"Vzz_1e21_V_per_m2": 1.52, "asymmetry": 0.16, "Vzz_axis": "at 32° to its shortest bond (to Ta)", "isotope": "17O", "quadrupole_coupling_size_MHz": 0.943, "highest_NQR_line_MHz": 0.281}, "O6": {"Vzz_1e21_V_per_m2": -1.19, "asymmetry": 0.83, "Vzz_axis": "at 53° to its shortest bond (to Th)", "isotope": "17O", "quadrupole_coupling_size_MHz": 0.737, "highest_NQR_line_MHz": 0.2}, "O7": {"Vzz_1e21_V_per_m2": 1.53, "asymmetry": 0.76, "Vzz_axis": "at 62° to its shortest bond (to Ta)", "isotope": "17O", "quadrupole_coupling_size_MHz": 0.947, "highest_NQR_line_MHz": 0.261}, "O8": {"Vzz_1e21_V_per_m2": -1.46, "asymmetry": 0.83, "Vzz_axis": "at 87° to its shortest bond (to Ta)", "isotope": "17O", "quadrupole_coupling_size_MHz": 0.903, "highest_NQR_line_MHz": 0.246}, "O9": {"Vzz_1e21_V_per_m2": -1.75, "asymmetry": 0.63, "Vzz_axis": "at 89° to its shortest bond (to Ta)", "isotope": "17O", "quadrupole_coupling_size_MHz": 1.08, "highest_NQR_line_MHz": 0.305}, "O10": {"Vzz_1e21_V_per_m2": -1.55, "asymmetry": 0.75, "Vzz_axis": "at 78° to its shortest bond (to Ta)", "isotope": "17O", "quadrupole_coupling_size_MHz": 0.957, "highest_NQR_line_MHz": 0.264}, "O11": {"Vzz_1e21_V_per_m2": -1.25, "asymmetry": 0.94, "Vzz_axis": "at 87° to its shortest bond (to Ta)", "isotope": "17O", "quadrupole_coupling_size_MHz": 0.773, "highest_NQR_line_MHz": 0.206}}}, "ground_state": {"method": "r²SCAN", "program": "dft", "energy_above_hull_meV_per_atom": 26, "magnetic_order": "none"}, "notes_on_the_results": {"notes": ["By Löwdin's projections, O1's p orbital along the axis of Vzz holds 1.61 electrons, and the two across it 1.64 each on average; O3's p orbital along the axis of Vzz holds 1.75 electrons, and the two across it 1.64 each on average; O9's p orbital along the axis of Vzz holds 1.67 electrons, and the two across it 1.62 each on average. These counts move charge from anions to cations, so they compare only between sites with like neighbours, and to about 0.03 electron. In our tests an imbalance of under 0.2 electron followed the gradient poorly.", "Where the asymmetry is near 1, Vzz's sign and axis say little.", "The remaining notes are on the crystal's structure and ground state.", "The ground state's band edges weren't searched for again with spin–orbit coupling, so its gap with that may be too wide."]}, "run_times": {"this_property": ["r²SCAN single point with electric field gradients (52 atoms, 75 k-points): 41 s on 16 vCPUs (AMD EPYC).", "r²SCAN single point (52 atoms, 75 k-points): 54 s on 16 vCPUs (AMD EPYC).", "Together these used 25 vCPU-minutes."]}}